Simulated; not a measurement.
{"formula": "SnSeS", "space_group": "P6_3mc", "property": "spin–orbit splittings at the band edges", "method": {"name": "r²SCAN with spin–orbit coupling", "program": "dft", "known_error": "In our tests on 11 semiconductors with no atom heavier than tellurium, r²SCAN's split-off energies were typically 5% under the measured ones (in Carrier and Wei, arXiv:cond-mat/0403409), while its gaps are usually too narrow, and its spin splittings have had only one test against measurement (Sakano et al., arXiv:1205.3005)."}, "notes": ["The bands, and so the gap, were made self-consistent with spin–orbit coupling, with no atom moved.", "The remaining notes are on the crystal's structure and ground state.", "With spin–orbit coupling a gap in r²SCAN+rVV10 is usually too narrow, so it needn't be nearer the real one than the gap without."], "caution": "The crystal's structure or ground state is in some doubt; see the notes after the results.", "structure": {"cell": {"a": 3.745, "c": 12.155}, "sites": [["Sn", "2b", "1/3", "2/3", 0], ["Se", "2a", 0, 0, 0.131], ["S", "2b", "1/3", "2/3", 0.3809]], "relaxed_in": "r²SCAN+rVV10", "starting_structure": "a calculated one from the Open Quantum Materials Database"}, "values": {"r²SCAN_gap_without_the_coupling_eV": 1.06, "r²SCAN_gap_with_the_coupling_eV": 0.95, "valence_top_at": "Γ", "conduction_bottom_at": "M", "valence_spin_splitting_meV": 0, "valence_spin_splitting_coefficient_α_eV_Å": "under 0.05", "conduction_spin_splitting_meV": 0, "conduction_spin_splitting_coefficient_α_eV_Å": 0.06}, "measured": ["Measured on SnSSe (alloy, P-3m1): band gap 1.59 eV (nanostructure, diffuse reflectance)."], "ground_state": {"method": "r²SCAN+rVV10", "program": "dft", "energy_above_hull_meV_per_atom": 13, "magnetic_order": "none"}, "notes_on_the_results": {"notes": ["Without the coupling, neither edge is a threefold level that lies clear of the other bands, so no split-off energy is given.", "Spins at the valence edge: the band's two branches lie within 1 meV of each other. Near Γ they have no splitting that is linear in k, or one with a coefficient under 0.05 eV Å.", "Spins at the conduction edge: the band's two branches lie within 1 meV of each other. Near M they part by 2αk, with a linear coefficient α of 0.06 eV Å along [0 1 0] and next to nothing across it. The spins keep mostly to one axis, along [2 1 0]. Their component along it makes up 100% of their squared length, with each direction of k weighted by its splitting squared. The points that are equivalent to it, or nearly, have other axes, and over them all the share is 50%. Rashba's pattern makes up 56% of the spins' squared length, with the same weights.", "The remaining notes are on the crystal's structure and ground state.", "The crystal's relaxation began in space group Cmc2_1 with 6 atoms in the primitive cell, and ended within 0.03 Å of the higher symmetry of space group P6_3mc.", "Another structure of this formula, one from OQMD in space group Pmn2_1, lies 8 meV per atom below the crystal.", "At its size, the gap in r²SCAN+rVV10 is typically 20 to 40% too narrow, by our tests, and can be under half the real one."]}, "run_times": {"this_property": ["r²SCAN single point, 2 runs (6 atoms): 4 s (72 k-points) and 6 s (300 k-points) on 4 vCPUs (AMD EPYC).", "r²SCAN single point with band energies, 2 runs (6 atoms, 72 k-points): 7 s (bands at 26 k-points) and 8 s (bands at 64 k-points) on 4 vCPUs (AMD EPYC).", "r²SCAN+SOC single point with band energies (6 atoms, 72 k-points, with a search for the band edges over many further k-points): 12 s on 16 vCPUs (AMD EPYC).", "Together these used 4.9 vCPU-minutes."]}}